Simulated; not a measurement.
{"series": "Loss of NMe2 from M(NMe2)3(OH) as a radical, in the gas", "what_changes": "the central atom, M", "about": "These values are gathered from the members' own records, and the series may have further members that aren't given here. A pair of members is compared in the methods that have both. The methods disagree on it if two put it in opposite orders, each by more than any stated margin, and it's otherwise too close to tell if one is within that margin. Signs are counted likewise. A percentage is null where the mean size is within the margin. Agreement between methods doesn't show that they're right.", "quantities": [{"quantity": "the reaction's enthalpy at 298 K, in kJ/mol", "methods_and_checks": [{"for": ["Ti(NMe2)3(OH)", "Zr(NMe2)3(OH)", "Hf(NMe2)3(OH)"], "about": "Single points, in Gaussian bases, on PBE0-D3(BJ) structures, with shared vibrational and spin–orbit terms. CCSD(T) is in a triple-zeta basis, with MP2's correction to quadruple zeta. A member may never have been made. The check that follows covers only the members that are marked as within it. On 30 measured transition metals' bond enthalpies (nearly all to F, Cl or methyl, and none of them to Zr or Hf), ωB97M-V is off by a mean of 18 kJ/mol (4.8%), and passes the marks that were set beforehand."}, {"for": ["Si(NMe2)3(OH)", "Ge(NMe2)3(OH)", "Sn(NMe2)3(OH)"], "about": "Single points, in Gaussian bases, on PBE0-D3(BJ) structures, with shared vibrational and spin–orbit terms. CCSD(T) is in a triple-zeta basis, with MP2's correction to quadruple zeta. A member may never have been made. The check that follows covers only the members that are marked as within it. On 36 measured main-group bond enthalpies (nearly all to H, halogens or alkyls, and none of them to Ga or In), ωB97M-V is off by a mean of 10 kJ/mol (3.1%), and passes the marks that were set beforehand."}], "members": [{"member": "Ti(NMe2)3(OH)", "note": "ωB97M-V's reaction energy is 34 kJ/mol below CCSD(T)'s 351 (both electronic), so the main value is unsure.", "ωB97M-V": 306.3, "PBE0-D3(BJ)": 306.7, "r²SCAN-D4": 317.6, "ωB97M(2)": 331.7, "CCSD(T)": 339.8}, {"member": "Zr(NMe2)3(OH)", "ωB97M-V": 365.3, "PBE0-D3(BJ)": 348.1, "r²SCAN-D4": 338.1, "ωB97M(2)": 368.4, "CCSD(T)": 369.0}, {"member": "Hf(NMe2)3(OH)", "ωB97M-V": 389.5, "PBE0-D3(BJ)": 369.5, "r²SCAN-D4": 360.3, "ωB97M(2)": 393.6, "CCSD(T)": 392.9}, {"member": "Si(NMe2)3(OH)", "ωB97M-V": 424.5, "PBE0-D3(BJ)": 393.5, "r²SCAN-D4": 377.0, "ωB97M(2)": 422.8, "CCSD(T)": 420.2}, {"member": "Ge(NMe2)3(OH)", "ωB97M-V": 306.4, "PBE0-D3(BJ)": 286.4, "r²SCAN-D4": 261.4, "ωB97M(2)": 316.7, "CCSD(T)": 319.9}, {"member": "Sn(NMe2)3(OH)", "ωB97M-V": 237.2, "PBE0-D3(BJ)": 210.3, "r²SCAN-D4": 179.9, "ωB97M(2)": 244.4, "CCSD(T)": 244.3}], "agreement": {"margin": 4.0, "all methods": {"on_each_member's_sign": {"agree": 6, "disagree": 0}, "on_each_pair's_order": {"agree": 14, "disagree": 0, "too_close_to_tell": 1}}, "PBE0-D3(BJ) against ωB97M-V": {"on_each_member's_sign": {"agree": 6, "disagree": 0}, "on_each_pair's_order": {"agree": 14, "disagree": 0, "too_close_to_tell": 1}, "mean_difference": -19.1, "mean_absolute_difference_as_percent_of_the_mean_size": 5.7, "mean_absolute_difference_in_changes_between_members_as_percent_of_their_mean_size": 14.9}, "r²SCAN-D4 against ωB97M-V": {"on_each_member's_sign": {"agree": 6, "disagree": 0}, "on_each_pair's_order": {"agree": 14, "disagree": 0, "too_close_to_tell": 1}, "mean_difference": -32.5, "mean_absolute_difference_as_percent_of_the_mean_size": 10.7, "mean_absolute_difference_in_changes_between_members_as_percent_of_their_mean_size": 33.7}, "ωB97M(2) against ωB97M-V": {"on_each_member's_sign": {"agree": 6, "disagree": 0}, "on_each_pair's_order": {"agree": 14, "disagree": 0, "too_close_to_tell": 1}, "mean_difference": 8.07, "mean_absolute_difference_as_percent_of_the_mean_size": 2.6, "mean_absolute_difference_in_changes_between_members_as_percent_of_their_mean_size": 12.9}, "CCSD(T) against ωB97M-V": {"on_each_member's_sign": {"agree": 6, "disagree": 0}, "on_each_pair's_order": {"agree": 14, "disagree": 0, "too_close_to_tell": 1}, "mean_difference": 9.48, "mean_absolute_difference_as_percent_of_the_mean_size": 3.2, "mean_absolute_difference_in_changes_between_members_as_percent_of_their_mean_size": 17.9}}}, {"quantity": "the length of the bond that breaks, in Å", "methods_and_checks": ["Relaxed in PBE0-D3(BJ), in the DFT code. On 33 measured gas-phase bond lengths, PBE0-D3(BJ) is off by a mean of 0.009 Å (0.5%), and passes the marks that were set beforehand."], "members": [{"member": "Ti(NMe2)3(OH)", "PBE0-D3(BJ)": 1.894}, {"member": "Zr(NMe2)3(OH)", "PBE0-D3(BJ)": 2.043}, {"member": "Hf(NMe2)3(OH)", "PBE0-D3(BJ)": 2.032}, {"member": "Si(NMe2)3(OH)", "PBE0-D3(BJ)": 1.716}, {"member": "Ge(NMe2)3(OH)", "PBE0-D3(BJ)": 1.829}, {"member": "Sn(NMe2)3(OH)", "PBE0-D3(BJ)": 2.021}]}]}